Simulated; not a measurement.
{"step": "RhO(acac)* → RhO* + acac*", "abbreviations": {"acac": "acetylacetonate, C5H7O2"}, "face": "Rh(100)", "about": "Part of a network of reactions for the thermal atomic layer deposition of Rh on itself. The slab was cut from the crystal at rev-vdW-DF2's lattice (a = 3.811 Å), and is 7.6 Å thick, with its lowest 60% of atoms held. In rev-vdW-DF2 its surface energy is 14% above that of the lowest face that was tried, (111). In rev-vdW-DF2's tests of this slab with Cl, CO and an adatom, a finer k-mesh than the energies' moved an energy of adsorption by up to 0.01 eV (0.6%), a wider cell (where the site was the same) by 0.007 eV (0.4%), and more held layers by 0.02 eV (1.1%), where the percentages are of those energies' mean size.", "method": "Plane-wave PAW DFT in our DFT code. rev-vdW-DF2 made the structures and vibrations, from starts that learned potentials proposed, and r²SCAN+rVV10, optB88-vdW and RPBE are single points on those structures. optB88-vdW is close kin to rev-vdW-DF2, so their agreement shows little, and RPBE has no dispersion, so it binds large fragments too weakly. A star marks what is adsorbed. Each fragment is alone in its cell on a clean face, where a film that grows is crowded and rough. Energies are electronic, with no zero-point energy unless they say so. The slab is Rh80, with its lowest 48 atoms held, in a cell of 1.16 nm² by 25 Å, with a dipole correction. Its k-mesh is 2×2 shifted for structures and 3×3 for energies, which are extrapolated from a Gaussian smearing of 0.2 eV. Each energy had a search for lower electronic states. rev-vdW-DF2's also tested for a magnet, and the other methods have spin only where it found one. Wavenumbers are with the slab held still, so by the reduced mass the stretch of a bond to one of its atoms is too low, by up to about half where that atom is much the lighter. Reactants and products are each at their lowest found, and apart, from runs that aren't among those timed here. Atoms count as bonded within 1.22 times the sum of their covalent radii plus 0.1 Å, and hollows of different stacking aren't told apart.", "search": "The learned potential PET-MAD began 64 scans, and refined the lowest, which it also tried at 24 other places. Another learned potential climbed from 32 copies of the lowest tops. DFT tried 3 of the lowest paths, and a lower one may exist. Moves between sites and conformers are taken to be faster than the step. One calculator jumped between all these structures, which is the likely cause of any warning on its trajectory's energy.", "known_errors": ["Against 15 barriers of small molecules on Ru, Rh, Ir and NiAl, derived from measurements (three are those of functionals that match molecular beams, one of them RPBE), the mean absolute error was 0.41 eV (46% of the mean size) in rev-vdW-DF2, 0.50 (55%) in r²SCAN+rVV10, 0.35 (39%) in optB88-vdW and 0.16 (18%) in RPBE. On average rev-vdW-DF2 put the 7 from the gas 0.56 eV (77%) too low, the 5 splittings on the surface 0.29 eV (31%) too low and the 3 recombinations 0.28 eV (22%) too high. In rev-vdW-DF2, 29 differences between them of over 0.2 eV (0.87 on average) were 58% off, and 86% had the right sign. So rev-vdW-DF2 missed our pass mark (0.2 eV and 25%, with differences under 50% off and 85% right in sign). RPBE met it. Trends between faces are barely tested. No measured case had a halogen, a precursor or a large ligand, or was on Mo or a silicide.", "In all 26 whole reactions that were checked against tabulated enthalpies (of metal halides, carbonyls and RuO₄), all four methods put the way from the gaseous precursor to the film too far uphill, by a mean 1.6 to 1.9 eV a molecule (47% to 57% of the mean size). Their spread doesn't show this error, and how it's shared among the steps is unknown.", "A random 162 steps were searched again on PET-MAD alone, about three times as hard and from another seed. In rev-vdW-DF2 its top was over 0.1 eV lower (about 14% of a typical barrier) in 24, and that much higher in 11. Only 10 of the lower ones were converged saddles that lead to the products, and those were at most 0.5 eV lower.", "As a test of the program alone, VASP made r²SCAN+rVV10 single points on the same structures for 1099 steps of smaller fragments without spin. Its barriers differed from our DFT code's by a mean 0.004 eV (0.6% of their mean size), and by at most 0.03."], "outcome": "The top is a saddle that was converged on DFT's forces, with a negative curvature along its mode. DFT relaxations from its two sides gave the structures before and after it. Those could stop at 0.05 eV/Å, so either may be a shelf and no true minimum.", "top_above_the_reactants_eV": {"rev-vdW-DF2": 0.72, "r²SCAN+rVV10": 0.69, "optB88-vdW": 0.75, "RPBE": 0.82, "range": "0.13 eV, 17% of their mean size (0.06 eV without RPBE)"}, "reaction_energy_eV": {"rev-vdW-DF2": 0.32, "r²SCAN+rVV10": 0.36, "optB88-vdW": 0.36, "RPBE": 0.21, "range": "0.15 eV, 48% of their mean size (0.04 eV without RPBE)", "signs": "agree"}, "rates": {"about": "By transition-state theory, at kT/h over the highest in free energy of the top and the two sides, with no tunnelling, diffusion or count of equivalent paths. Where two fragments meet, a constant is per site, and is to be multiplied by both coverages. The adsorbate's atoms vibrate harmonically on a rigid slab, with imaginary modes and those under 50 cm⁻¹ raised to that, which understates the entropy of what is loosely bound.", "°C": [200, 300, 400], "forward": {"rev-vdW-DF2_zero_point_change_to_the_top_eV": -0.04, "rev-vdW-DF2_prefactor_over_the_top_at_300_°C_per_s": "3.8e+12", "log10_rate_constant_per_s": {"rev-vdW-DF2": [5.4, 6.7, 7.6], "r²SCAN+rVV10": [5.7, 6.9, 7.8], "optB88-vdW": [5.0, 6.4, 7.3], "RPBE": [4.3, 5.8, 6.8], "range": [1.4, 1.1, 1.0], "range_without_RPBE": [0.7, 0.5, 0.5]}}, "backward": {"rev-vdW-DF2_zero_point_change_to_the_top_eV": -0.02, "rev-vdW-DF2_prefactor_over_the_top_at_300_°C_per_s": "1.9e+12", "log10_rate_constant_per_s": {"rev-vdW-DF2": [8.3, 9.0, 9.5], "r²SCAN+rVV10": [9.0, 9.6, 10.0], "optB88-vdW": [8.3, 9.0, 9.5], "RPBE": [6.0, 7.1, 7.9], "range": [3.0, 2.5, 2.1], "range_without_RPBE": [0.7, 0.6, 0.5]}}}, "in_rev-vdW-DF2": {"apart": {"RhO(acac)*": "Rh to 4 Rh; C to 1 Rh (×2); O to 2 Rh (×2)", "RhO*": "Rh to 4 Rh; O to 2 Rh", "acac*": "C to 1 Rh (×2); O to 1 Rh (×2); C to 2 Rh"}, "along_the_path": {"before": {"eV_against_the_top_on_the_structures_mesh": -0.57, "parting_Rh1–O15_Å": 2.11, "bonded": "Rh to 4 Rh; C to 1 Rh (×2); O to 1 Rh (×2); C to 2 Rh; O to 2 Rh"}, "top": {"eV_against_the_top_on_the_structures_mesh": 0.0, "parting_Rh1–O15_Å": 2.83, "bonded": "Rh to 4 Rh; C to 1 Rh (×3); O to 2 Rh (×2); O to 1 Rh"}, "after": {"eV_against_the_top_on_the_structures_mesh": -0.03, "parting_Rh1–O15_Å": 3.06, "bonded": "Rh to 4 Rh; C to 1 Rh (×3); O to 2 Rh (×3)"}}, "at_the_top": {"bonds_to_the_slab_Å": {"Rh1–Rh(s)": [2.52, 2.55, 2.6, 2.63], "C6–Rh(s)": [2.25], "O7–Rh(s)": [2.09, 2.32], "C8–Rh(s)": [2.13], "C10–Rh(s)": [2.26], "O15–Rh(s)": [2.05], "O16–Rh(s)": [2.0, 2.01]}, "own_bonds_Å": {"C2–C6": 1.51, "C6–O7": 1.35, "C6–C8": 1.45, "C8–C10": 1.47, "C10–C11": 1.52, "C10–O15": 1.36, "Rh1–O16": 1.95}, "bader_charge_e": -1.28, "bader_charges_e": {"Rh1": 0.29, "C2": 0.01, "C6": 0.55, "O7": -1.0, "C8": -0.09, "C10": 0.52, "C11": 0.01, "O15": -0.99, "O16": -0.76}, "work_function_eV": {"clean": 5.37, "with_it": 4.55}, "d_band_centre_of_the_bonded_atoms_when_clean_eV": -1.69, "largest_move_of_a_slab_atom_Å": 0.15, "wavenumbers_cm-1": "57i 97 107 121 126 153 155 172 199 219 224 250 277 325 343 375 378 425 467 487 494 564 606 800 833 848 935 969 979 985 1076 1144 1209 1240 1335 1348 1374 1378 1409 1414 1415 2762 2898 2929 2972 3012 3036 3045", "structure_Å": "Rh1 0.00 0.00 1.73; C2 6.03 3.79 2.74; H3 7.00 3.69 2.20; H4 5.83 4.85 2.92; H5 6.18 3.27 3.71; C6 4.91 3.10 1.99; O7 5.18 1.81 1.70; C8 3.58 3.67 2.12; H9 3.56 4.63 2.64; C10 2.26 3.02 2.01; C11 1.20 3.50 2.99; H12 0.21 3.10 2.71; H13 1.45 3.12 4.00; H14 1.15 4.60 3.03; O15 2.28 1.67 1.81; O16 0.00 -1.94 1.48; Rh(s) -1.40 -1.49 0.13; Rh(s) -1.36 1.32 0.03; Rh(s) 1.41 -1.53 0.12; Rh(s) 1.33 1.29 0.03; Rh(s) 4.14 4.02 0.09; Rh(s) 6.76 1.27 0.08; Rh(s) 4.03 1.19 0.07; Rh(s) 1.46 3.91 0.10"}}, "run_times": ["a search for a fragment's poses with the learned potential PET-MAD (96 atoms): 2,401 s on 16 vCPUs (Intel Xeon).", "a search for a step's saddles with the learned potential PET-MAD (96 atoms): 4,240 s on 16 vCPUs (Intel Xeon).", "rev-vdW-DF2 search for a saddle and its ends in our DFT code, with the learned potential PET-MAD choosing the steps (96 atoms): 2,383 s on 16 vCPUs (Intel Xeon).", "rev-vdW-DF2 relaxation of a slab in our DFT code (80 atoms): 67 s on 16 vCPUs (Intel Xeon).", "rev-vdW-DF2 single point on a slab in our DFT code, with a search for lower electronic states, 3 runs (80 to 96 atoms): 36 to 889 s each on 16 vCPUs (AMD EPYC, Intel Xeon).", "r²SCAN+rVV10 single point on a slab in our DFT code, with a search for lower electronic states, 2 runs (80 to 96 atoms): 157 to 232 s each on 16 vCPUs (AMD EPYC).", "optB88-vdW single point on a slab in our DFT code, with a search for lower electronic states, 2 runs (80 to 96 atoms): 129 to 255 s each on 16 vCPUs (Intel Xeon).", "RPBE single point on a slab in our DFT code, with a search for lower electronic states, 2 runs (80 to 96 atoms): 72 to 153 s each on 16 vCPUs (Intel Xeon).", "searches for saddles and their ends with a learned potential, and not DFT (96 atoms): 34 s on one shared H100.", "rev-vdW-DF2 force constants of an adsorbate by finite differences in our DFT code, 3 runs (96 atoms): 725 to 1,557 s each on 16 vCPUs (AMD EPYC, Intel Xeon)."]}